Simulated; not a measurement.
{"formula": "MgMo2O7", "space_group": "P2_1/c", "property": "lattice thermal conductivity", "of": {"temperature_K": 600}, "method": {"name": "the phonons' Boltzmann equation with three-phonon, four-phonon and isotope scattering, and wave-like tunnelling between branches, on forces from r²SCAN", "program": "The DFT code, phono3py 4.13 and FourPhonon 1.3, with our own scripts for the force constants", "known_error": "In our tests near 300 K, some in PBEsol, crystals that were too anharmonic for this method or had imaginary modes came out at 0.3 to 4 times the measured value."}, "notes": ["An element's sites are numbered in the order in which the structure lists them.", "Wavevectors q are in the reciprocal axes of the conventional cell.", "The remaining notes are on the crystal's structure and ground state.", "In a wide-gap oxide of Ti, V, Nb, Ta, Mo or W, the gap in r²SCAN is typically 0 to 15% below the measured edge of absorption, by our tests."], "caution": "Some of these results are doubtful; see the notes after them.", "structure": {"cell": {"a": 8.139, "b": 5.708, "c": 15.038, "beta": 114.98}, "sites": [["Mg", "4e", 0.0145, 0.1271, 0.41], ["Mo", "4e", 0.2469, 0.626, 0.3633], ["Mo", "4e", 0.2914, 0.1341, 0.1276], ["O", "4e", 0.1102, 0.6133, 0.2388], ["O", "4e", 0.1392, 0.1341, 0.5651], ["O", "4e", 0.1767, 0.6301, 0.5966], ["O", "4e", 0.1945, 0.1088, 0.9216], ["O", "4e", 0.1975, 0.6194, 0.909], ["O", "4e", 0.3533, 0.1754, 0.2495], ["O", "4e", 0.4929, 0.6273, 0.3907]], "relaxed_in": "r²SCAN", "starting_structure": "a measured one from the Crystallography Open Database"}, "values": {"conductivity_W_per_m_K": null}, "ground_state": {"method": "r²SCAN", "program": "dft", "energy_above_hull_meV_per_atom": 6, "magnetic_order": "none"}, "notes_on_the_results": {"notes": ["The conductivity isn't settled, since the calculation gives its phonons a mean width of 19.6% of their frequencies, counting none as over 100%, which is too wide for the method, whose limit is 8%. That width may be the method's error, since the crystal has stiff bonds, with phonons up to 1028 cm⁻¹, and where such bonds swing, as in a molecular ion, this method can overstate four-phonon scattering. Without four-phonon scattering, whose calculated rates are unsure once they are so high, the mean width would be 6.3%. The fitted force constants give no imaginary phonon.", "The solution itself came to 0.98 W/(m K), as a mean over directions. That and the figures below may be far off, and count as no values. In our tests, crystals that were too anharmonic mostly came out at 0.4 to 0.9 times their measured conductivities, but CuI at 4 times. The force constants were fitted to the forces in 70 randomly displaced supercells, with Born charges found by perturbation theory with r²SCAN.", "By direction, the solution came to 1.15 W/(m K) along a, 0.93 along b and 0.90 along c, and its principal values are 0.84, 0.93 and 1.15. The lowest lies 2° from the normal to a and b.", "The heat capacity is 2.35 MJ/(m³ K). In displacements as large as classical thermal motion's, the cubic forces are 20% of the harmonic ones. The strongest bonds set that figure, which says little of a loosely held atom. Over all the modes, most of which carry little heat, the phonons' widths are on average 19.6% of their frequencies, and would be 6.3% without four-phonon scattering. Four-phonon collisions make 52% of the scattering of those that carry the heat.", "Half of the heat is carried by phonons below 83 cm⁻¹, and nine tenths below 782, in a spectrum that reaches 1028 and whose widest gap runs from 467 to 774. Half is carried by free paths of over 0.49 nm, in modes that hold 2.8% of the heat capacity. Half is carried by phonons that are faster than 2.0 km/s, and half by those that live longer than 0.26 ps. These medians follow whichever modes still carry the heat, so more scattering can raise them.", "By frequency, in steps of 100 cm⁻¹ from zero, the shares of the heat are 52, 12, 15, 8, 3, 0, 0, 1 and 6%, with 3% above 900. By branch, counted from the lowest at each wavevector, the first 6 carry 12, 23, 5, 2, 1 and 1%, and the other 114 together 56%.", "These are the 8 modes with the largest shares of the heat on this mesh of 105 wavevectors, each with its number of equivalent wavevectors, its frequency, speed and lifetime, and their joint share: branch 2 at q = (0, 1/7, 0), ×2, 22 cm⁻¹, 3.0 km/s, 5.6 ps, 5.8%; branch 2 at q = (1/5, 0, 0), ×2, 19 cm⁻¹, 2.1 km/s, 6.4 ps, 3.4%; branch 2 at q = (0, 1/7, 1/3), ×4, 27 cm⁻¹, 2.9 km/s, 1.9 ps, 3.1%; branch 2 at q = (1/5, 1/7, 0), ×4, 33 cm⁻¹, 2.5 km/s, 2.2 ps, 2.8%; branch 1 at q = (0, 0, 1/3), ×2, 14 cm⁻¹, 2.1 km/s, 4.8 ps, 2.4%; branch 1 at q = (1/5, 0, 0), ×2, 13 cm⁻¹, 2.2 km/s, 3.7 ps, 2.1%; branch 1 at q = (0, 1/7, 1/3), ×4, 27 cm⁻¹, 2.4 km/s, 1.9 ps, 2.1%; branch 2 at q = (0, 0, 1/3), ×2, 17 cm⁻¹, 2.0 km/s, 4.1 ps, 1.9%. The modes nearest Γ also stand for the longer waves that the mesh misses, so their shares, and those of the lowest frequencies, depend on the mesh. The four-phonon rates are sampled at random, so the lifetime and share of a mode that is scattered mostly that way can be far off.", "It would be 40% higher without four-phonon scattering, the same with one isotope of each element, and the same by relaxation times, which treat every collision as resisting the flow. Tunnelling between modes gives 79% of it, or 0.77 W/(m K), which is left out of the shares of the heat above. Our own correction for the longest sound waves, which phono3py's mesh samples poorly, gives 3% of the conductivity. In grains of 100 nm, whose walls scatter every phonon, it is 0.97 W/(m K), or 99% as much. Of the heat in those grains, tunnelling aside, half is carried below 95 cm⁻¹ and nine tenths below 789, and the lowest three branches carry 38%. With the bulk crystal's tunnelling, the conductivity within such a grain is 1.15 W/(m K) along a, 0.92 along b and 0.90 along c. Tunnelling isn't calculated again for the mean values without four-phonon scattering, with one isotope of each element and in grains, but is held at 0.77 W/(m K).", "By the fitted force constants, the lowest optical mode at Γ is 30 cm⁻¹, moving the atoms mostly along b, with 57% of its kinetic energy on Mo (44% on Mo2 and 13% on Mo1) and 38% on O (14% on O6 and 10% on O3); and the lowest mode of the waves that double the cell, at q = (0, 0, 1/2), is 20 cm⁻¹, moving the atoms mostly along b, with 57% of its kinetic energy on Mo (34% on Mo2 and 23% on Mo1) and 36% on O. Under 40 cm⁻¹ the fit can be off by tens of cm⁻¹, and can hide a weak instability.", "At 600 K its phonons are strongly damped. Heat then also shifts their frequencies, which is left out, and can change the value by a third or more. The widths and the four-phonon share may be too high, and the conductivity too low, since the crystal has stiff bonds, with phonons up to 1028 cm⁻¹, and where such bonds swing, as in a molecular ion, this method can overstate four-phonon scattering.", "A separate calculation of its harmonic spectrum, by frozen waves, found no imaginary mode at its own wavevectors."]}, "run_times": {"this_property": ["Drawing of randomly displaced supercells: 6 s on 4 vCPUs (AMD EPYC).", "r²SCAN single point, 74 runs: from 12 s (120 atoms, 2 k-points) to 60 s (200 atoms, 4 k-points) on 16 vCPUs (AMD EPYC), summing to 33 min.", "r²SCAN DFPT permittivity and Born charges with their ground state (40 atoms, 18 k-points, further k-points of its own for the field's response): 35 s on 16 vCPUs (AMD EPYC).", "phono3py and FourPhonon, phonon Boltzmann transport with three-phonon scattering and randomly sampled four-phonon processes, after a fit of force constants to given forces (40 atoms, 105 three-phonon q-points): 14 min on 16 vCPUs (AMD EPYC).", "Together these used 13 vCPU-hours."]}}